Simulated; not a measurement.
{"formula": "Ag2Pd(NO2)4", "space_group": "P2_1/c", "property": "surface energy and band edges", "of": {"face": "(0 1 1)", "termination": "O, with AgO2 at 0.37 Å beneath it as cut"}, "method": {"name": "r²SCAN on a slab", "program": "dft"}, "notes": ["The cut breaks 4.8 Ag–O (2.34 to 2.55 Å) bonds per nm², besides 6.4 Ag–O (2.70 to 2.94 Å) contacts, for the two new faces together.", "The slab is bare and stoichiometric. A learned potential (PET-OMat) chose its cut and starting positions, from which r²SCAN relaxed it.", "The remaining notes are on the crystal's structure and ground state.", "r²SCAN puts Cu's and Ag's filled d levels too high, so such a compound's gap is typically 0.8 to 1.5 eV too narrow, and can close."], "caution": "Some of these results are doubtful; see the notes after them.", "structure": {"cell": {"a": 7.581, "b": 14.818, "c": 8.542, "beta": 124.35}, "sites": [["Ag", "4e", 0.1437, 0.1593, 0.0726], ["Ag", "4e", 0.2767, 0.5814, 0.2688], ["Pd", "4e", 0.2956, 0.6304, 0.8388], ["N", "4e", 0.0682, 0.5351, 0.772], ["N", "4e", 0.1404, 0.7177, 0.908], ["N", "4e", 0.4453, 0.5454, 0.7597], ["N", "4e", 0.4678, 0.2211, 0.5811], ["O", "4e", 0.0351, 0.6869, 0.9649], ["O", "4e", 0.0914, 0.0182, 0.3916], ["O", "4e", 0.1016, 0.0326, 0.8902], ["O", "4e", 0.1397, 0.6993, 0.3864], ["O", "4e", 0.2945, 0.2127, 0.4297], ["O", "4e", 0.4552, 0.0367, 0.2944], ["O", "4e", 0.4677, 0.0749, 0.8151], ["O", "4e", 0.5045, 0.717, 0.3084]], "relaxed_in": "r²SCAN", "starting_structure": "a calculated one from the Materials Project", "slab": {"atoms": 120, "thickness_A": 12.7, "surface_cell": {"a": 7.58, "b": 16.64, "gamma": 80.4}}}, "values": {"surface_energy_J_per_m2": null, "ionisation_energy_eV": null, "electron_affinity_eV": null}, "ground_state": {"method": "r²SCAN", "program": "dft", "energy_above_hull_meV_per_atom": 71, "magnetic_order": "none"}, "notes_on_the_results": {"notes": ["More than 3.5 Å below the face, neighbouring atoms move 0.5 Å against each other as the slab relaxes, so it may no longer be a piece of this crystal. So its figures are unreliable, and none is given as a value."], "on_the_method": {"known_error": "None applies, since it gives no value."}}, "run_times": {"this_property": ["The learned potential PET-OMat, first guess at the structure, which DFT may not use (60 atoms): 17 s on 4 vCPUs (AMD EPYC).", "The learned potential PET-OMat, screening and relaxations of candidate slabs, 4 runs: from 3.8 min (at most 128 atoms, 1 face) to 26 min (at most 200 atoms, 7 faces) on 16 vCPUs, summing to 46 min.", "r²SCAN relaxation in a fixed cell, 7 runs (cell with vacuum): from 49 s (60 atoms, 9 k-points, 9 steps) to 3.5 min (120 atoms, 3 k-points, 17 steps) on 16 vCPUs, summing to 14 min.", "r²SCAN single point, 12 runs: from 9 s (60 atoms, 24 k-points) to 1.7 min (180 atoms, 6 k-points, cell with vacuum) on 16 vCPUs, summing to 6.2 min.", "r²SCAN single point with band energies, 5 runs: from 10 s (60 atoms, 12 k-points, bands at 1 k-point) to 14 min (180 atoms, 6 k-points, bands at 17 k-points, cell with vacuum) on 16 vCPUs, summing to 24 min.", "HSE06 single point with band energies (60 atoms, 12 k-points, bands at 4 k-points): 50 s on 32 vCPUs (Intel Xeon).", "HSE06 single point, 2 runs (cell with vacuum): 40 s (60 atoms, 4 k-points) and 89 s (120 atoms, 2 k-points) on 16 vCPUs (AMD EPYC).", "Together these used 25 vCPU-hours.", "These runs were for 4 cuts of its faces together."]}}